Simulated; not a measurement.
{"formula": "C9H9Br3N2O3", "space_group": "P-1", "property": "band gap under pressure", "method": {"name": "r²SCAN+rVV10, from cells of slightly less and more volume with the shape and atoms relaxed, at 0 K", "program": "dft", "known_error": "In our tests of r²SCAN on nine mostly stiff crystals without moments, the gap's dE/d ln V was on average 1.0 eV from the measured one and its dE/dP 7 meV per GPa, though a soft crystal's error per GPa can be many times that."}, "notes": ["Its molecules, chains or layers are only weakly bound to one another, so the modulus, and any slope per GPa, is rough.", "The remaining notes are on the crystal's structure and ground state.", "In a crystal of molecules, the gap in r²SCAN+rVV10 was typically 35 to 45% narrower than by G₀W₀ in our tests."], "caution": "Some of these results are doubtful; see the notes after them.", "structure": {"cell": {"a": 8.853, "b": 9.07, "c": 9.088, "alpha": 70.42, "beta": 63.18, "gamma": 75.48}, "sites": [["C", "2i", 0.014, 0.1374, 0.3017], ["C", "2i", 0.1628, 0.2013, 0.2881], ["C", "2i", 0.2768, 0.2722, 0.7291], ["C", "2i", 0.2915, 0.8432, 0.5338], ["C", "2i", 0.3495, 0.3702, 0.7614], ["C", "2i", 0.3864, 0.8919, 0.9534], ["C", "2i", 0.4432, 0.7668, 0.4192], ["C", "2i", 0.4626, 0.1927, 0.164], ["C", "2i", 0.4735, 0.654, 0.3332], ["H", "2i", 0.0101, 0.173, 0.1753], ["H", "2i", 0.0324, 0.0085, 0.3376], ["H", "2i", 0.129, 0.7132, 0.5362], ["H", "2i", 0.2707, 0.8725, 0.9511], ["H", "2i", 0.3834, 0.1027, 0.586], ["H", "2i", 0.3774, 0.8505, 0.084], ["H", "2i", 0.3932, 1.0184, 0.9116], ["H", "2i", 0.4537, 0.3204, 0.1126], ["H", "2i", 0.4642, 0.1649, 0.2898], ["O", "2i", 0.1468, 0.297, 0.3621], ["O", "2i", 0.303, 0.9445, 0.5913], ["O", "2i", 0.3094, 0.1398, 0.1858], ["N", "2i", 0.1393, 0.8015, 0.5749], ["N", "2i", 0.4012, 0.1914, 0.6213], ["Br", "2i", 0.0486, 0.249, 0.8082], ["Br", "2i", 0.235, 0.5059, 0.9034], ["Br", "2i", 0.3174, 0.5438, 0.3405]], "relaxed_in": "r²SCAN+rVV10", "starting_structure": "a measured one from the Crystallography Open Database"}, "values": {"gap_slope_with_pressure_meV_per_GPa": -76.5, "gap_slope_with_log_volume_eV": 0.92, "least_direct_gap_slope_with_log_volume_eV": 0.68, "hydrostatic_bulk_modulus_GPa": 12.0}, "ground_state": {"method": "r²SCAN+rVV10", "program": "dft", "energy_above_hull_meV_per_atom": 284, "band_gap_eV": 3.5, "magnetic_order": "none"}, "notes_on_the_results": {"notes": ["With 2% less and more volume (steps of 0.02 in ln V), and the shape and atoms relaxed, the pressure changes by +0.26 and −0.22 GPa, which is a bulk modulus of 12.0 GPa. Each 1% of volume changes a by 0.20%, b by 0.15% and c by 0.63%, and the angles too.", "The r²SCAN+rVV10 gap changes by −19 meV when squeezed and by +18 meV when stretched, so dE/d ln V is 0.92 eV and dE/dP is −76.5 meV per GPa.", "The least direct gap changes by −15 meV when squeezed and by +12 meV when stretched, so its dE/d ln V is 0.68 eV and its dE/dP is −56.5 meV per GPa.", "A slope of under 1 eV in the volume is within the method's error, so even its sign is unsure.", "The remaining notes are on the crystal's structure and ground state.", "Its volume ends 7% smaller than in the measured structure from which it began. The calculation leaves out thermal and zero-point expansion."]}, "run_times": {"this_property": ["r²SCAN+rVV10 relaxation in a fixed cell, 11 runs (52 atoms, 72 k-points): from 26 s (1 step) to 2.7 min (7 steps) on 16 vCPUs, summing to 19 min.", "r²SCAN+rVV10 single point with band energies, 3 runs (52 atoms): from 30 s (3×3×3 k-mesh, bands at 63 k-points) to 37 s (3×3×3 k-mesh, bands at 66 k-points) on 16 vCPUs (Intel Xeon), summing to 1.7 min.", "Together these used 5.4 vCPU-hours."]}}